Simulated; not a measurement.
{"formula": "BaTi(AsO4)2", "space_group": "P-3", "property": "refractive index and optical absorption", "method": {"name": "r²SCAN by independent particles, moved to HSE06's gap, without excitons, local fields, phonons or spin–orbit coupling", "program": "dft", "known_error": "In our tests on 54 crystals with direct gaps over 1.2 eV, it missed the refractive index measured below the gap by 3% on average, while Abbe numbers were about a quarter too high, and absorption near the edge was often only half the measured."}, "notes": ["The onsets share the error of HSE06's gap. In our tests on 35 oxides of early transition metals to which it gave over 4 eV, HSE06's gap was always wider than the measured one, mostly an edge of absorption, by 1.0 eV on average.", "Coordinates of k are in the reciprocal axes of the conventional cell.", "The remaining notes are on the crystal's structure and ground state.", "In a wide-gap oxide of Ti, V, Nb, Ta, Mo or W, the gap in r²SCAN is typically 0 to 15% below the measured edge of absorption, by our tests."], "values": {"refractive_index_at_long_wavelengths": 1.86, "electronic_permittivity": 3.45, "refractive_index_at_589_nm": 1.9, "refractive_index_at_589_nm_by_polarisation": {"across c": 1.89, "along c": 1.9}, "birefringence_at_long_wavelengths": 0.006, "birefringence_at_589_nm": 0.005, "abbe_number": 30, "onset_of_direct_absorption_at_1_per_μm_eV": 4.78, "onset_above_band_gap_eV": 0.17, "onset_of_direct_absorption_at_10_per_μm_eV": 5.03, "direct_absorption_at_589_nm_per_μm": 0, "efficiency_of_an_ideal_solar_cell_0.5_μm_thick_by_direct_absorption_percent": 0.0}, "structure": {"cell": {"a": 5.104, "c": 7.653}, "sites": [["Ba", "1a", 0, 0, 0], ["Ti", "1b", 0, 0, 0.5], ["As", "2d", "1/3", "2/3", 0.2773], ["O", "2d", "1/3", "2/3", 0.0606], ["O", "6g", 0.0527, 0.3257, 0.3464]], "relaxed_in": "r²SCAN", "starting_structure": "a calculated one from the Alexandria database"}, "ground_state": {"method": "r²SCAN", "program": "dft", "energy_above_hull_meV_per_atom": 14, "magnetic_order": "none"}, "notes_on_the_results": {"notes": ["Every transition is moved up by 1.32 eV, which makes the least direct gap 4.78 eV, as in HSE06. The band gap in HSE06 is 4.61 eV, and without phonons nothing is absorbed between the two.", "The transition across r²SCAN's least direct gap, at a point near k = (0.41, 0.13, 0.1), is weak: its Kane energy 2|p|²/m is 0.06 eV, as a mean over polarisations (0.10 across c and 0.00 along c). The first transition at that point whose mean Kane energy is 1 eV or more lies 3.04 eV higher.", "The polarisations' onsets lie close together: their spread, from where one reaches 1 per μm to where all do, is 0.01 eV.", "Up to 12 eV, the mean ε₂, smoothed by 0.1 eV, has 5 peaks, of which the lowest in energy and the most prominent are 4.0 at 5.7 eV, 3.8 at 8.2 eV, 2.8 at 9.4 eV and 3.1 at 11.8 eV.", "The remaining notes are on the crystal's structure and ground state.", "The crystal lies 14 meV per atom above another structure of this formula, one from the Materials Project in space group C2/m."]}, "run_times": {"this_property": ["HSE06 single point with band energies (12 atoms, 36 k-points, bands at 4 k-points): 18 s on 16 vCPUs (Intel Xeon).", "r²SCAN single point with independent-particle optics (12 atoms, 150 k-points, 75-point k-mesh for the optics, 98 bands, k·p interpolation between the k-points): 53 s on 4 vCPUs (Intel Xeon).", "r²SCAN single point with independent-particle optics (12 atoms, 150 k-points, 1 k-point for the optics, 30 empty bands): 25 s on 4 vCPUs (Intel Xeon).", "Together these used 10 vCPU-minutes."]}}